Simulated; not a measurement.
{"formula": "BeCl2", "space_group": "Ibam", "property": "relaxed structure and ground state", "method": {"name": "LAK", "program": "VASP 6.6.1", "in_general": "The crystal is relaxed with density functional theory in VASP, a plane-wave PAW code, using LAK, a meta-GGA functional, with spin. DFT starts from a learned potential's guess (PET-MAD or PET-OMat) where that lies near the starting structure, and from the starting structure too where the guess goes far. A few collinear magnetic orders are tried wherever a moment survives, and the relaxation keeps the starting symmetry unless such an order lowers it. All this is at 0 K, for perfectly ordered crystals, without zero-point energy, spin–orbit coupling, a Hubbard U or long-range dispersion forces. VASP gives the energies, forces and stresses, and our own optimiser moves the atoms and the cell, with the stress corrected for the finite cutoff."}, "structure": {"cell": {"a": 5.169, "b": 9.641, "c": 5.242}, "sites": [["Be", "4a", 0, 0, 0.25], ["Cl", "8j", 0.2123, 0.114, 0]], "relaxed_in": "LAK", "starting_structure": "a measured one from the Crystallography Open Database", "before_relaxation": {"space_group": "Ibam", "cell": {"a": 5.285, "b": 9.807, "c": 5.227}, "sites": [["Be", "4a", 0, 0, 0.25], ["Cl", "8j", 0.207, 0.1117, 0]]}}, "values": {"volume_Å3_per_atom": 21.77, "density_g_per_cm3": 2.03, "formation_energy_eV_per_atom": -1.674, "band_gap_eV": 7.16, "least_direct_gap_eV": 7.39, "magnetic_order": "none"}, "measured": ["Measured at an unlisted temperature: a = 5.285 Å, b = 9.807 Å and c = 5.227 Å (Zhurnal Neorganicheskoi Khimii 45, 1619, 2000; COD 1526848). The relaxed volume is 3.6% smaller. In the measured cell, the relaxed fractional coordinates put every atom within 0.04 Å of its measured place."], "notes_on_the_results": {"notes": ["Relaxed BeCl₂: space group Ibam, 6 atoms in the primitive cell, 21.77 Å³ per atom, 2.03 g/cm³", "Neighbours: Be has 4 Cl at 2.03 Å [BeCl₄ tetrahedron, angles 100 to 115°]. Cl has 2 Be at 2.03 Å (80° apart). The shortest Be–Be distance is 2.62 Å.", "The strongest bonds, judged by their lengths, form chains, and the shortest contact between those is Cl–Cl at 3.68 Å.", "Formation energy: −1.674 eV per atom, from hcp Be (space group P6_3/mmc) and Cl₂ molecules.", "Magnetism: no moments survive from a start with parallel spins.", "Band gap (LAK): 7.16 eV, indirect, from a point near k = (0.53, 0, 0) to Γ. The least direct gap is 7.39 eV, at Γ. Here k is in the reciprocal axes of the conventional cell."]}, "run_times": {"this_calculation": ["VASP, LAK single point (6 atoms, 32 k-points, spin-polarised, light settings): 40 s on 4 vCPUs (AMD EPYC).", "The learned potential PET-OMat, finite-difference Hessian to precondition DFT's relaxation, 2 runs (6 atoms): 9 s each on 4 vCPUs (Intel Xeon).", "VASP, LAK relaxation, 2 runs (6 atoms): 1.7 min (32 k-points, 4 steps) and 2.3 min (144 k-points, 3 steps) on 4 vCPUs (AMD EPYC).", "VASP, LAK single point with band energies (6 atoms, 72 k-points, bands at 107 k-points): 2.7 min on 4 vCPUs (AMD EPYC).", "Together these used 31 vCPU-minutes."]}}